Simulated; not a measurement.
{"formula": "C7H12N6", "space_group": "P-1", "property": "relaxed structure and formation energy", "method": {"name": "r²SCAN+rVV10", "program": "dft", "known_error": "On molecular and organic crystals with hydrogen in our tests, none with a Hubbard U, it put 14 formation energies 0.1 eV per atom below their measured enthalpies, and made volumes 5% too small, on average. Its competing phases and elements may have used any of our builds. Put on one zero, their energies agreed within 0.13 meV per atom in nine of ten, but about one magnetic run in fifty ended in another state."}, "notes": ["The hull is built from a list of measured and predicted phases of these elements, in the same method. Most of those were relaxed by a learned potential and then loosely by DFT, which in a few left the potential's cell as it was.", "The formation energy leaves out zero-point energy, which matters with so much hydrogen, and in our tests those of compounds rich in N–H bonds lay 0.06 to 0.19 eV per atom below their measured enthalpies.", "The cohesive energy is relative to free atoms, and not to free molecules.", "An organic compound can lie far above the hull and still keep, since its bonds change only over high barriers.", "The groups are judged by their atoms' distances, and leave out bonds to metals.", "A label such as C1 counts that element's sites, in the structure's order.", "The formation energy is relative to graphite, H₂ molecules and N₂ molecules.", "Our list of phases has no other structure of this formula, so none was compared.", "In a crystal of molecules, the gap in r²SCAN+rVV10 was typically 35 to 45% narrower than by G₀W₀ in our tests."], "values": {"formation_energy_eV_per_atom": -0.042, "energy_above_hull_meV_per_atom": 202, "cohesive_energy_eV_per_atom": 4.47, "band_gap_eV": 2.64, "gap_is_direct": false, "least_direct_gap_eV": 2.71, "density_g_per_cm3": 1.52, "volume_Å3_per_atom": 7.85, "magnetic_order": "none", "covalent_groups_of_non_metals_per_formula_unit": {"C7H12N6": 1}, "dimensions_of_bonding": 0, "is_polar": false, "nearest_neighbours_Å": {"H–N": 1.02, "C–H": 1.08, "C–N": 1.29, "C–C": 1.4}, "neighbours": {"C1": "3 C (1 at 1.40, 1 at 1.41 and 1 at 1.47 Å)", "C2 and C4": "1 N at 1.29 to 1.34 Å and 2 C at 1.41 to 1.49 Å", "C3": "1 H at 1.09 Å, 1 N at 1.32 Å and 1 C at 1.40 Å (N–C–C 124°)", "C5": "3 N (1 at 1.34 and 2 at 1.35 Å)", "C6 and C7": "3 H at 1.08 to 1.10 Å and 1 C at 1.49 Å", "H1 and H5": "1 N at 1.02 Å, facing 1 N at 2.15 to 2.20 Å (N–H···N 173 to 174°)", "H2, H4, H6, H8, H9, H10 and H11": "1 C at 1.08 to 1.10 Å", "H3": "1 N at 1.02 Å, facing 1 N at 2.45 Å (N–H···N 126°)", "H7": "1 N at 1.02 Å, facing 1 N at 2.59 Å (N–H···N 167°)", "H12": "1 N at 1.02 Å, facing 1 N at 1.95 Å (N–H···N 174°)", "N1 and N4": "2 C at 1.32 to 1.35 Å (116 to 118° apart)", "N2": "1 C at 1.29 Å and 1 N at 1.37 Å (C–N–N 118°)", "N3 and N5": "2 H at 1.02 Å (105 to 113° apart) and 1 N at 1.37 to 1.40 Å", "N6": "1 H at 1.02 Å, 1 C at 1.35 Å and 1 N at 1.40 Å (C–N–N 124°)"}, "lowest_mixture_of_other_formulas": [{"formula": "NH3", "space_group": "P2_13", "share_of_atoms": 0.48, "formation_energy_eV_per_atom": -0.365, "structure_is_from": "the Materials Project"}, {"formula": "C3H6N6", "space_group": "P2_1/c", "share_of_atoms": 0.3, "formation_energy_eV_per_atom": -0.23}, {"formula": "C", "share_of_atoms": 0.22}], "energy_above_that_mixture_meV_per_atom": 202}, "structure": {"cell": {"a": 6.787, "b": 7.487, "c": 8.459, "alpha": 66.14, "beta": 86.87, "gamma": 87.77}, "sites": [["C", "2i", 0.0301, 0.2789, 0.3346], ["C", "2i", 0.0756, 0.2124, 0.5101], ["C", "2i", 0.1518, 0.6227, 0.7074], ["C", "2i", 0.1533, 0.2423, 0.2018], ["C", "2i", 0.2188, 0.6627, 0.4297], ["C", "2i", 0.2575, 0.0971, 0.5854], ["C", "2i", 0.3737, 0.2422, 0.1994], ["H", "2i", 0.0932, 0.1833, 0.8634], ["H", "2i", 0.1963, 0.5683, 0.8404], ["H", "2i", 0.2041, 0.64, 0.1138], ["H", "2i", 0.2234, 1.0018, 0.7203], ["H", "2i", 0.2691, 0.855, 0.0931], ["H", "2i", 0.3124, 0.009, 0.5163], ["H", "2i", 0.3102, 0.2213, 0.9363], ["H", "2i", 0.3756, 0.1947, 0.5816], ["H", "2i", 0.4337, 0.3414, 0.0726], ["H", "2i", 0.4299, 0.2856, 0.2958], ["H", "2i", 0.4351, 0.0978, 0.2179], ["H", "2i", 0.4775, 0.5616, 0.3513], ["N", "2i", 0.0475, 0.7559, 0.3747], ["N", "2i", 0.0613, 0.2096, 0.0865], ["N", "2i", 0.1727, 0.1631, 0.9683], ["N", "2i", 0.2771, 0.5925, 0.5946], ["N", "2i", 0.3169, 0.7124, 0.1353], ["N", "2i", 0.3489, 0.6398, 0.3125]], "relaxed_in": "r²SCAN+rVV10", "before_relaxation": {"source": "a measured one from the Crystallography Open Database", "space_group": "P-1", "cell": {"a": 6.829, "b": 7.944, "c": 8.485, "alpha": 68.42, "beta": 87.11, "gamma": 86.35}, "sites": [["C", "2i", 0.0322, 0.2797, 0.3379], ["C", "2i", 0.0718, 0.2096, 0.5112], ["C", "2i", 0.1447, 0.6186, 0.7035], ["C", "2i", 0.1558, 0.2441, 0.2053], ["C", "2i", 0.2192, 0.6661, 0.4287], ["C", "2i", 0.2512, 0.0926, 0.5835], ["C", "2i", 0.3757, 0.2556, 0.199], ["H", "2i", 0.0995, 0.1838, 0.8746], ["H", "2i", 0.1791, 0.5645, 0.8271], ["H", "2i", 0.209, 0.6708, 0.11], ["H", "2i", 0.2095, 0.9971, 0.7057], ["H", "2i", 0.2855, 0.8621, 0.0993], ["H", "2i", 0.3055, 0.0308, 0.4982], ["H", "2i", 0.309, 0.2117, 0.9432], ["H", "2i", 0.367, 0.1854, 0.5893], ["H", "2i", 0.4055, 0.3633, 0.0714], ["H", "2i", 0.416, 0.2971, 0.2896], ["H", "2i", 0.432, 0.1204, 0.1979], ["H", "2i", 0.4705, 0.5437, 0.3675], ["N", "2i", 0.0508, 0.7621, 0.3732], ["N", "2i", 0.0657, 0.2067, 0.0946], ["N", "2i", 0.1802, 0.1617, 0.9739], ["N", "2i", 0.2704, 0.5883, 0.5921], ["N", "2i", 0.3272, 0.7256, 0.1375], ["N", "2i", 0.3511, 0.6444, 0.3137]]}}, "measured": ["Measured at 293 K: a = 6.829 Å, b = 7.944 Å, c = 8.485 Å, α = 68.42°, β = 87.11° and γ = 86.35° (Cousson et al., Acta Crystallographica C, 1994; COD 2010201). The relaxed volume is 8.1% smaller. In the measured cell, the relaxed fractional coordinates put every atom but H within 0.14 Å of its measured place, and every H within 0.25 Å. A measured place of H is often rough, above all where it was found with X-rays, which hardly see H and put it too near the atom that it is bonded to."], "notes_on_the_results": {"notes": ["DFT reaches this structure both by itself and after a learned potential has taken the relaxation's first steps. No distortion of lower symmetry was looked for, except any that an order of spins or orbitals brings, so the crystal may be unstable against one.", "Its volume ends 8% smaller than in the measured structure from which it began. The calculation leaves out thermal and zero-point expansion.", "The strongest bonds, judged by their lengths, form separate C₇H₁₂N₆ groups, and the shortest contact between those is H–N at 1.95 Å. Between atoms other than H it is N–N at 2.98 Å.", "No moments survive from a start with parallel spins.", "The band gap is indirect, from the zone-boundary point k = (0, 0.5, 0) to Γ. The least direct gap lies at a point near k = (0.12, −0.24, 0.09). Here k is in the reciprocal axes of the conventional cell."]}, "run_times": {"relaxation_and_ground_state": ["The learned potential PET-MAD, first guess at the structure, which DFT may not use (50 atoms): 30 s on 4 vCPUs (AMD EPYC).", "r²SCAN+rVV10 single point, 2 runs (50 atoms, 24 k-points, spin-polarised): 10 to 11 s each on 16 vCPUs (AMD EPYC).", "r²SCAN+rVV10 relaxation, 5 runs (50 atoms): from 6 s (30 k-points, 2 steps) to 23 s (24 k-points, 14 steps) on 16 vCPUs (AMD EPYC), summing to 77 s.", "r²SCAN+rVV10 single point with band energies, 3 runs (50 atoms, 30 k-points): from 8 s (bands at 15 k-points) to 13 s (bands at 105 k-points) on 16 vCPUs (AMD EPYC), summing to 30 s.", "Together these used 36 vCPU-minutes."]}}